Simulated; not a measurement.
{"material": "Pb(111) on MoC(10−10) (tungsten carbide structure)", "family": "metal films on conducting carbides and nitrides", "design": {"metal": "Pb(111)", "substrate": "MoC(10-10)"}, "interface": "Pb(111) on MoC(10−10) (tungsten carbide structure)", "metal_structure": "fcc", "model": "A clean film on a clean face, at 0 K. It is strained to a common cell with at least six of its atoms to a layer, and never to a smaller one or a multiple of that, even where the two lattices match, so it usually meets the face at many different sites. The work of adhesion is the work to part them, or twice the metal's surface energy if that is less. The contact angle follows from it by the Young–Dupré equation.", "method": "r²SCAN+rVV10 with PAW at 450 eV, in the DFT code. The learned potential PET-MAD searched for the face's reconstruction and the film's placing, and DFT relaxed the lowest that it found, with the ceramic's lower half held and the film's outer layers rigid. There is no dipole correction. Each material's crystal and surface energy, and an insulator's band edges, were calculated once beforehand, and aren't among this design's timed runs.", "check_against_measurements": {"summary": "The work of adhesion was compared with published wetting, mostly read at second hand (Samsonov 1980, Xiao 1996, Nicholas 1998, Frage 2002, and others). Nearly all is of liquid drops, whose works were divided by 0.78, the median ratio of the liquids' measured tensions to the calculated surface energies. Only six pairs on these crystals were scored, too few for a verdict. Changes between Ag, Cu, Co and Ni on TiN were 0.89 J/m² off, against 1.68 for predicting none. The one change of substrate was 2.7 J/m² off, against a single doubtful angle for Co on ZrN, so the least change is supported only for a change of metal. On TiN and TiC, Ag, Cu, Co and Sn came out 0.5 to 1.2 J/m² too high. Pairs that reacted in the laboratory or were disputed were left out, though some are allowed here, such as Co on TiC. The angle was not scored, and the height is unchecked. Those six are all on the rock salt structure. Two that were found later, Cu on Mo₂C and Ag on Ti₂SnC, were missed by 0.1 and 0.2 J/m². The second was calculated to wet fully, so its value is just twice silver's surface energy. The other structures are unchecked, as are films of Sb, Bi and compounds.", "properties": {"work of adhesion": {"bar": "missed, with an error in a change of 1.30 J/m² where at most 0.45 was allowed, on 4 independent changes where 8 were needed", "least_change_taken_as_resolved": "1.5 J/m²"}}}, "work_of_adhesion_J_per_m2": 0.93, "work_to_part_J_per_m2": 1.67, "work_to_part_before_sides_relax_J_per_m2": 2.07, "work_to_part_by_PET_MAD_J_per_m2": 1.17, "given_back_as_sides_relax_J_per_m2": {"film": 0.28, "ceramic": 0.13}, "contact_angle_degrees": 0, "metal_surface_energy_J_per_m2": 0.47, "ceramic_surface_energy_mean_of_both_faces_J_per_m2": 3.73, "first_layer_above_highest_ceramic_atom_angstrom": 2.27, "first_layer_to_nearest_ceramic_atom": {"Pb–Mo": {"least_angstrom": 3.19, "mean_angstrom": 3.41, "film_atoms": 8, "film_atoms_near_the_least": 7, "near_means_within_angstrom": 0.35}, "Pb–C": {"least_angstrom": 2.35, "mean_angstrom": 2.42, "film_atoms": 8, "film_atoms_near_the_least": 8, "near_means_within_angstrom": 0.35}}, "in_the_top_angstrom_of_a_cell_of_the_bare_face": "1 C and 1 Mo", "area_angstrom2": 81.8, "film_principal_strains": [0.0045, -0.0421], "angle_as_laid_between_film_shortest_in_plane_bond_and_face_shortest_repeat_degrees": 0.0, "k_mesh": [4, 2, 1], "crystals": ["MoC is indexed in P-6m2, with a = 2.906 Å, c = 2.815 Å, as DFT relaxed it. It started from the Materials Project's entry mp-2305, which PET-MAD relaxed first."], "structure_relaxed_by_PET_MAD": {"cell_angstrom": [[-5.812, 0.0, 0.0], [0.0, -14.074, 0.0], [0.0, 0.0, 30.582]], "elements": ["Mo", "Mo", "Mo", "Mo", "Mo", "Mo", "Mo", "Mo", "Mo", "Mo", "C", "C", "C", "C", "C", "C", "C", "C", "C", "C", "Mo", "Mo", "Mo", "Mo", "Mo", "Mo", "Mo", "Mo", "Mo", "Mo", "C", "C", "C", "C", "C", "C", "C", "C", "C", "C", "Mo", "Mo", "Mo", "Mo", "Mo", "Mo", "Mo", "Mo", "Mo", "Mo", "C", "C", "C", "C", "C", "C", "C", "C", "C", "C", "Mo", "Mo", "Mo", "Mo", "Mo", "Mo", "Mo", "Mo", "Mo", "Mo", "C", "C", "C", "C", "C", "C", "C", "C", "C", "C", "Pb", "Pb", "Pb", "Pb", "Pb", "Pb", "Pb", "Pb", "Pb", "Pb", "Pb", "Pb", "Pb", "Pb", "Pb", "Pb", "Pb", "Pb", "Pb", "Pb", "Pb", "Pb", "Pb", "Pb", "Pb", "Pb", "Pb", "Pb", "Pb", "Pb", "Pb", "Pb"], "positions_angstrom": [[-1.448, -9.851, 5.885], [-4.354, -9.851, 5.885], [-1.448, -7.036, 5.885], [-4.354, -7.036, 5.885], [-1.448, -4.221, 5.885], [-4.354, -4.221, 5.885], [-1.448, -1.406, 5.885], [-4.354, -1.406, 5.885], [-1.448, -12.666, 5.885], [-4.354, -12.666, 5.885], [-2.902, -8.444, 5.5], [-5.808, -8.444, 5.5], [-2.902, -5.629, 5.5], [-5.808, -5.629, 5.5], [-2.902, -2.814, 5.5], [-5.808, -2.814, 5.5], [-2.902, -14.073, 5.5], [-5.808, -14.073, 5.5], [-2.902, -11.258, 5.5], [-5.808, -11.258, 5.5], [-5.812, -11.26, 8.004], [-2.906, -11.26, 8.004], [-5.812, -8.445, 8.004], [-2.906, -8.445, 8.004], [-5.812, -5.63, 8.004], [-2.906, -5.63, 8.004], [-5.812, -2.815, 8.004], [-2.906, -2.815, 8.004], [-5.812, -0.0, 8.004], [-2.906, -0.0, 8.004], [-1.453, -9.852, 8.832], [-4.359, -9.852, 8.832], [-1.453, -7.037, 8.832], [-4.359, -7.037, 8.832], [-1.453, -4.222, 8.832], [-4.359, -4.222, 8.832], [-1.453, -1.408, 8.832], [-4.359, -1.408, 8.832], [-1.453, -12.667, 8.832], [-4.359, -12.667, 8.832], [-1.454, -11.26, 10.51], [-4.36, -11.26, 10.51], [-1.454, -8.445, 10.51], [-4.36, -8.446, 10.505], [-1.454, -5.631, 10.51], [-4.36, -5.631, 10.509], [-1.454, -2.815, 10.507], [-4.36, -2.815, 10.511], [-1.454, -0.001, 10.507], [-4.36, -0.001, 10.511], [-2.906, -9.858, 11.35], [-0.002, -9.858, 11.35], [-2.907, -7.042, 11.35], [-0.002, -7.043, 11.35], [-2.908, -4.228, 11.349], [-0.001, -4.229, 11.349], [-2.908, -1.413, 11.352], [-0.001, -1.413, 11.351], [-2.907, -12.672, 11.35], [-0.002, -12.672, 11.35], [-0.002, -11.264, 13.037], [-2.906, -11.263, 13.037], [-0.004, -8.45, 13.034], [-2.906, -8.449, 13.034], [-0.004, -5.634, 13.036], [-2.905, -5.635, 13.037], [-0.0, -2.82, 13.035], [-2.909, -2.821, 13.034], [-0.0, -14.079, 13.037], [-2.909, -14.078, 13.036], [-1.456, -9.856, 13.78], [-4.362, -9.862, 13.775], [-1.456, -7.05, 13.791], [-4.362, -7.042, 13.776], [-1.456, -4.233, 13.768], [-4.362, -4.228, 13.761], [-1.456, -1.415, 13.779], [-4.362, -1.417, 13.803], [-1.456, -12.671, 13.772], [-4.362, -12.679, 13.766], [-7.268, -11.986, 16.032], [-4.362, -10.272, 16.088], [-7.266, -15.537, 16.129], [-4.361, -13.81, 15.91], [-7.268, -19.111, 15.996], [-4.361, -17.234, 15.918], [-7.267, -22.57, 15.878], [-4.362, -20.8, 16.102], [-4.43, -12.032, 19.278], [-7.337, -10.262, 19.319], [-4.434, -15.544, 19.346], [-7.333, -13.779, 19.204], [-4.428, -19.057, 19.257], [-7.333, -17.314, 19.208], [-4.427, -22.584, 19.188], [-7.338, -20.828, 19.333], [-6.555, -12.006, 22.222], [-3.649, -10.247, 22.222], [-6.555, -15.525, 22.222], [-3.649, -13.766, 22.222], [-6.555, -19.044, 22.222], [-3.649, -17.284, 22.222], [-6.555, -22.562, 22.222], [-3.649, -20.803, 22.222], [-8.492, -12.007, 25.082], [-5.586, -10.247, 25.082], [-8.492, -15.525, 25.082], [-5.586, -13.766, 25.082], [-8.492, -19.044, 25.082], [-5.586, -17.284, 25.082], [-8.492, -22.562, 25.082], [-5.586, -20.803, 25.082]]}, "structure_relaxed_by_DFT": {"cell_angstrom": [[-5.812, 0.0, 0.0], [0.0, -14.074, 0.0], [0.0, 0.0, 30.582]], "elements": ["Mo", "Mo", "Mo", "Mo", "Mo", "Mo", "Mo", "Mo", "Mo", "Mo", "C", "C", "C", "C", "C", "C", "C", "C", "C", "C", "Mo", "Mo", "Mo", "Mo", "Mo", "Mo", "Mo", "Mo", "Mo", "Mo", "C", "C", "C", "C", "C", "C", "C", "C", "C", "C", "Mo", "Mo", "Mo", "Mo", "Mo", "Mo", "Mo", "Mo", "Mo", "Mo", "C", "C", "C", "C", "C", "C", "C", "C", "C", "C", "Mo", "Mo", "Mo", "Mo", "Mo", "Mo", "Mo", "Mo", "Mo", "Mo", "C", "C", "C", "C", "C", "C", "C", "C", "C", "C", "Pb", "Pb", "Pb", "Pb", "Pb", "Pb", "Pb", "Pb", "Pb", "Pb", "Pb", "Pb", "Pb", "Pb", "Pb", "Pb", "Pb", "Pb", "Pb", "Pb", "Pb", "Pb", "Pb", "Pb", "Pb", "Pb", "Pb", "Pb", "Pb", "Pb", "Pb", "Pb"], "positions_angstrom": [[-1.448, -9.851, 5.885], [-4.354, -9.851, 5.885], [-1.448, -7.036, 5.885], [-4.354, -7.036, 5.885], [-1.448, -4.221, 5.885], [-4.354, -4.221, 5.885], [-1.448, -1.406, 5.885], [-4.354, -1.406, 5.885], [-1.448, -12.666, 5.885], [-4.354, -12.666, 5.885], [-2.902, -8.444, 5.5], [-5.808, -8.444, 5.5], [-2.902, -5.629, 5.5], [-5.808, -5.629, 5.5], [-2.902, -2.814, 5.5], [-5.808, -2.814, 5.5], [-2.902, -14.073, 5.5], [-5.808, -14.073, 5.5], [-2.902, -11.258, 5.5], [-5.808, -11.258, 5.5], [-5.812, -11.26, 8.004], [-2.906, -11.26, 8.004], [-5.812, -8.445, 8.004], [-2.906, -8.445, 8.004], [-5.812, -5.63, 8.004], [-2.906, -5.63, 8.004], [-5.812, -2.815, 8.004], [-2.906, -2.815, 8.004], [-5.812, -0.0, 8.004], [-2.906, -0.0, 8.004], [-1.453, -9.852, 8.832], [-4.359, -9.852, 8.832], [-1.453, -7.037, 8.832], [-4.359, -7.037, 8.832], [-1.453, -4.222, 8.832], [-4.359, -4.222, 8.832], [-1.453, -1.408, 8.832], [-4.359, -1.408, 8.832], [-1.453, -12.667, 8.832], [-4.359, -12.667, 8.832], [-1.452, -11.261, 10.523], [-4.358, -11.259, 10.521], [-1.452, -8.445, 10.523], [-4.358, -8.445, 10.519], [-1.452, -5.629, 10.523], [-4.358, -5.631, 10.522], [-1.452, -2.815, 10.521], [-4.358, -2.815, 10.524], [-1.452, -0.001, 10.521], [-4.358, -0.0, 10.524], [-2.906, -9.853, 11.355], [0.001, -9.853, 11.356], [-2.906, -7.037, 11.356], [0.001, -7.037, 11.356], [-2.905, -4.223, 11.356], [0.0, -4.223, 11.356], [-2.906, -1.408, 11.359], [0.001, -1.408, 11.359], [-2.905, -12.667, 11.356], [0.0, -12.667, 11.356], [0.0, -11.258, 13.034], [-2.907, -11.261, 13.033], [0.007, -8.446, 13.029], [-2.913, -8.446, 13.03], [0.001, -5.633, 13.034], [-2.907, -5.63, 13.034], [-0.004, -2.816, 13.034], [-2.903, -2.814, 13.033], [-0.005, -14.075, 13.033], [-2.902, -14.076, 13.033], [-1.451, -9.833, 13.71], [-4.358, -9.87, 13.746], [-1.451, -7.058, 13.712], [-4.357, -7.024, 13.748], [-1.451, -4.247, 13.728], [-4.357, -4.2, 13.713], [-1.451, -1.41, 13.753], [-4.357, -1.406, 13.73], [-1.451, -12.645, 13.733], [-4.357, -12.69, 13.711], [-7.232, -12.013, 16.054], [-4.325, -10.23, 16.089], [-7.228, -15.517, 16.101], [-4.329, -13.763, 15.937], [-7.232, -19.012, 16.044], [-4.328, -17.268, 15.954], [-7.238, -22.547, 15.883], [-4.324, -20.794, 16.091], [-4.444, -12.036, 19.239], [-7.349, -10.232, 19.27], [-4.449, -15.526, 19.271], [-7.353, -13.753, 19.208], [-4.443, -19.018, 19.235], [-7.352, -17.312, 19.22], [-4.442, -22.565, 19.195], [-7.348, -20.822, 19.264], [-6.549, -12.008, 22.081], [-3.643, -10.249, 22.081], [-6.549, -15.527, 22.081], [-3.643, -13.768, 22.081], [-6.549, -19.045, 22.081], [-3.643, -17.286, 22.081], [-6.549, -22.564, 22.081], [-3.643, -20.805, 22.081], [-8.486, -12.008, 24.941], [-5.58, -10.249, 24.941], [-8.486, -15.527, 24.941], [-5.58, -13.768, 24.941], [-8.486, -19.046, 24.941], [-5.58, -17.286, 24.941], [-8.486, -22.564, 24.941], [-5.58, -20.805, 24.941]]}, "work_of_adhesion_is_capped": "The calculated work to part is larger than the metal's own work of cohesion, so the work of adhesion is the latter. The work to part is the interface's, and a margin of under about 0.1 J/m² doesn't settle which would break first.", "run_times": ["search of a film's placings with PET-MAD (112 atoms): 62 s on 16 vCPUs (AMD EPYC).", "r²SCAN+rVV10 relaxation of a slab, 5 runs (32 to 112 atoms): 64 to 291 s each on 16 vCPUs (Intel Xeon)."]}